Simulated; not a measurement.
{"material": "Bi(0001) on Ta-ended TaN(10−11) (tungsten carbide structure)", "family": "metal films on conducting carbides and nitrides", "design": {"metal": "Bi(0001)", "substrate": "theta-TaN(10-11):Ta"}, "interface": "Bi(0001) on Ta-ended TaN(10−11) (tungsten carbide structure)", "metal_structure": "α-arsenic", "model": "A clean film on a clean face, at 0 K. It is strained to a common cell with at least six of its atoms to a layer, and never to a smaller one or a multiple of that, even where the two lattices match, so it usually meets the face at many different sites. The work of adhesion is the work to part them, or twice the metal's surface energy if that is less. The contact angle follows from it by the Young–Dupré equation.", "method": "r²SCAN+rVV10 with PAW at 450 eV, in the DFT code. The learned potential PET-MAD searched for the face's reconstruction and the film's placing, and DFT relaxed the lowest that it found, with the ceramic's lower half held and the film's outer layers rigid. There is no dipole correction. Each material's crystal and surface energy, and an insulator's band edges, were calculated once beforehand, and aren't among this design's timed runs.", "check_against_measurements": {"summary": "The work of adhesion was compared with published wetting, mostly read at second hand (Samsonov 1980, Xiao 1996, Nicholas 1998, Frage 2002, and others). Nearly all is of liquid drops, whose works were divided by 0.78, the median ratio of the liquids' measured tensions to the calculated surface energies. Only six pairs on these crystals were scored, too few for a verdict. Changes between Ag, Cu, Co and Ni on TiN were 0.89 J/m² off, against 1.68 for predicting none. The one change of substrate was 2.7 J/m² off, against a single doubtful angle for Co on ZrN, so the least change is supported only for a change of metal. On TiN and TiC, Ag, Cu, Co and Sn came out 0.5 to 1.2 J/m² too high. Pairs that reacted in the laboratory or were disputed were left out, though some are allowed here, such as Co on TiC. The angle was not scored, and the height is unchecked. Those six are all on the rock salt structure. Two that were found later, Cu on Mo₂C and Ag on Ti₂SnC, were missed by 0.1 and 0.2 J/m². The second was calculated to wet fully, so its value is just twice silver's surface energy. The other structures are unchecked, as are films of Sb, Bi and compounds.", "properties": {"work of adhesion": {"bar": "missed, with an error in a change of 1.30 J/m² where at most 0.45 was allowed, on 4 independent changes where 8 were needed", "least_change_taken_as_resolved": "1.5 J/m²"}}}, "warnings": ["This face's ending names its highest atoms, or an ionic crystal's highest cation, which needn't make up its whole outer plane.", "There is no spin–orbit coupling, which weakens the bonds of metallic bismuth, and lowers the conduction edge of a compound of lead or bismuth."], "work_of_adhesion_J_per_m2": 0.62, "work_to_part_J_per_m2": 1.66, "work_to_part_before_sides_relax_J_per_m2": 1.74, "work_to_part_by_PET_MAD_J_per_m2": 1.25, "given_back_as_sides_relax_J_per_m2": {"film": 0.06, "ceramic": 0.01}, "contact_angle_degrees": 0, "metal_surface_energy_J_per_m2": 0.31, "ceramic_surface_energy_mean_of_both_faces_J_per_m2": 3.71, "first_layer_above_highest_ceramic_atom_angstrom": 2.72, "first_layer_to_nearest_ceramic_atom": {"Bi–N": {"least_angstrom": 3.54, "mean_angstrom": 3.59, "film_atoms": 6, "film_atoms_near_the_least": 6, "near_means_within_angstrom": 0.35}, "Bi–Ta": {"least_angstrom": 2.87, "mean_angstrom": 2.92, "film_atoms": 6, "film_atoms_near_the_least": 6, "near_means_within_angstrom": 0.35}}, "in_the_top_angstrom_of_a_cell_of_the_bare_face": "1 Ta and 1 N", "area_angstrom2": 101.2, "film_principal_strains": [0.0082, -0.0547], "angle_as_laid_between_film_shortest_in_plane_bond_and_face_shortest_repeat_degrees": 0.0, "k_mesh": [3, 2, 1], "crystals": ["TaN is indexed in P-6m2, with a = 2.930 Å, c = 2.880 Å, as DFT relaxed it. It started from the Crystallography Open Database's entry 1538016, which PET-MAD relaxed first.", "Bi is indexed in R-3m, with a = 4.521 Å, c = 12.034 Å, as DFT relaxed it. It started from the Crystallography Open Database's entry 9009658, which PET-MAD relaxed first."], "structure_relaxed_by_PET_MAD": {"cell_angstrom": [[-3.134, -8.212, 0.0], [11.28, -2.737, 0.0], [0.0, 0.0, 31.438]], "elements": ["N", "N", "N", "N", "N", "N", "N", "N", "N", "Ta", "Ta", "Ta", "Ta", "Ta", "Ta", "Ta", "Ta", "Ta", "N", "N", "N", "N", "N", "N", "N", "N", "N", "Ta", "Ta", "Ta", "Ta", "Ta", "Ta", "Ta", "Ta", "Ta", "N", "N", "N", "N", "N", "N", "N", "N", "N", "Ta", "Ta", "Ta", "Ta", "Ta", "Ta", "Ta", "Ta", "Ta", "N", "N", "N", "N", "N", "N", "N", "N", "N", "Ta", "Ta", "Ta", "Ta", "Ta", "Ta", "Ta", "Ta", "Ta", "N", "N", "N", "N", "N", "N", "N", "N", "N", "Ta", "Ta", "Ta", "Ta", "Ta", "Ta", "Ta", "Ta", "Ta", "Bi", "Bi", "Bi", "Bi", "Bi", "Bi", "Bi", "Bi", "Bi", "Bi", "Bi", "Bi", "Bi", "Bi", "Bi", "Bi", "Bi", "Bi", "Bi", "Bi", "Bi", "Bi", "Bi", "Bi", "Bi", "Bi", "Bi", "Bi", "Bi", "Bi", "Bi", "Bi", "Bi", "Bi", "Bi", "Bi"], "positions_angstrom": [[2.979, -5.844, 5.5], [-1.13, -5.844, 5.5], [4.024, -3.107, 5.5], [-0.085, -3.107, 5.5], [7.087, -5.844, 5.5], [1.934, -8.582, 5.5], [0.96, -0.37, 5.5], [8.132, -3.107, 5.5], [6.042, -8.582, 5.5], [5.216, -6.698, 5.764], [1.107, -6.698, 5.764], [6.26, -3.96, 5.764], [2.152, -3.96, 5.764], [9.324, -6.698, 5.764], [4.171, -9.435, 5.764], [3.196, -1.223, 5.764], [10.368, -3.96, 5.764], [8.279, -9.435, 5.764], [4.14, -7.854, 7.324], [0.032, -7.854, 7.324], [5.184, -5.117, 7.324], [1.076, -5.117, 7.324], [8.248, -7.854, 7.324], [6.229, -2.38, 7.324], [2.121, -2.38, 7.324], [9.293, -5.117, 7.324], [7.203, -10.591, 7.324], [3.124, -5.898, 7.636], [-0.984, -5.898, 7.636], [4.169, -3.16, 7.636], [0.06, -3.16, 7.636], [7.232, -5.898, 7.636], [2.079, -8.635, 7.636], [1.105, -0.423, 7.636], [8.277, -3.16, 7.636], [6.188, -8.635, 7.636], [2.125, -7.083, 9.235], [-1.984, -7.083, 9.235], [3.169, -4.346, 9.235], [-0.939, -4.346, 9.235], [6.233, -7.083, 9.235], [4.214, -1.608, 9.235], [0.106, -1.608, 9.235], [7.278, -4.346, 9.235], [5.188, -9.82, 9.235], [4.186, -7.87, 9.547], [0.076, -7.869, 9.546], [5.23, -5.132, 9.551], [1.122, -5.133, 9.55], [8.294, -7.87, 9.548], [6.275, -2.394, 9.548], [2.167, -2.395, 9.548], [9.339, -5.132, 9.55], [7.249, -10.606, 9.547], [4.234, -6.317, 11.154], [0.122, -6.318, 11.143], [5.273, -3.587, 11.157], [1.169, -3.586, 11.166], [8.344, -6.317, 11.165], [3.182, -9.057, 11.133], [2.208, -0.846, 11.137], [9.38, -3.585, 11.147], [7.292, -9.056, 11.135], [2.167, -7.1, 11.464], [-1.944, -7.1, 11.465], [3.214, -4.366, 11.475], [-0.894, -4.363, 11.472], [6.278, -7.099, 11.467], [4.253, -1.626, 11.466], [0.147, -1.628, 11.468], [7.32, -4.365, 11.472], [5.227, -9.837, 11.467], [2.256, -5.572, 12.987], [-1.86, -5.563, 12.982], [3.296, -2.826, 12.986], [-0.796, -2.832, 12.999], [6.378, -5.574, 12.998], [1.189, -8.294, 12.981], [0.215, -0.085, 12.982], [7.393, -2.823, 12.983], [5.304, -8.295, 12.982], [4.268, -6.36, 13.355], [0.158, -6.346, 13.349], [5.324, -3.579, 13.355], [1.215, -3.589, 13.359], [8.382, -6.345, 13.359], [3.212, -9.069, 13.343], [2.244, -0.86, 13.344], [9.429, -3.586, 13.349], [7.329, -9.068, 13.342], [11.451, -8.028, 16.083], [9.877, -12.145, 16.152], [14.162, -11.69, 16.189], [18.457, -11.273, 16.163], [12.566, -15.773, 16.008], [16.848, -15.356, 16.062], [9.426, -9.563, 17.918], [7.829, -13.696, 17.774], [12.112, -13.222, 17.889], [16.399, -12.771, 17.928], [13.706, -9.08, 17.835], [14.822, -16.875, 17.732], [9.034, -7.211, 20.314], [7.468, -11.317, 20.314], [11.75, -10.861, 20.314], [16.032, -10.404, 20.314], [10.183, -14.966, 20.314], [14.465, -14.51, 20.314], [11.367, -8.276, 21.927], [9.8, -12.381, 21.927], [14.083, -11.925, 21.927], [18.365, -11.469, 21.927], [12.516, -16.031, 21.927], [16.798, -15.575, 21.927], [9.417, -9.796, 24.325], [7.85, -13.902, 24.325], [12.133, -13.446, 24.325], [16.415, -12.99, 24.325], [13.7, -9.34, 24.325], [14.848, -17.096, 24.325], [9.034, -7.211, 25.938], [7.468, -11.317, 25.938], [11.75, -10.861, 25.938], [16.032, -10.404, 25.938], [10.183, -14.966, 25.938], [14.465, -14.51, 25.938]]}, "structure_relaxed_by_DFT": {"cell_angstrom": [[-3.134, -8.212, 0.0], [11.28, -2.737, 0.0], [0.0, 0.0, 31.438]], "elements": ["N", "N", "N", "N", "N", "N", "N", "N", "N", "Ta", "Ta", "Ta", "Ta", "Ta", "Ta", "Ta", "Ta", "Ta", "N", "N", "N", "N", "N", "N", "N", "N", "N", "Ta", "Ta", "Ta", "Ta", "Ta", "Ta", "Ta", "Ta", "Ta", "N", "N", "N", "N", "N", "N", "N", "N", "N", "Ta", "Ta", "Ta", "Ta", "Ta", "Ta", "Ta", "Ta", "Ta", "N", "N", "N", "N", "N", "N", "N", "N", "N", "Ta", "Ta", "Ta", "Ta", "Ta", "Ta", "Ta", "Ta", "Ta", "N", "N", "N", "N", "N", "N", "N", "N", "N", "Ta", "Ta", "Ta", "Ta", "Ta", "Ta", "Ta", "Ta", "Ta", "Bi", "Bi", "Bi", "Bi", "Bi", "Bi", "Bi", "Bi", "Bi", "Bi", "Bi", "Bi", "Bi", "Bi", "Bi", "Bi", "Bi", "Bi", "Bi", "Bi", "Bi", "Bi", "Bi", "Bi", "Bi", "Bi", "Bi", "Bi", "Bi", "Bi", "Bi", "Bi", "Bi", "Bi", "Bi", "Bi"], "positions_angstrom": [[2.979, -5.844, 5.5], [-1.13, -5.844, 5.5], [4.024, -3.107, 5.5], [-0.085, -3.107, 5.5], [7.087, -5.844, 5.5], [1.934, -8.582, 5.5], [0.96, -0.37, 5.5], [8.132, -3.107, 5.5], [6.042, -8.582, 5.5], [5.216, -6.698, 5.764], [1.107, -6.698, 5.764], [6.26, -3.96, 5.764], [2.152, -3.96, 5.764], [9.324, -6.698, 5.764], [4.171, -9.435, 5.764], [3.196, -1.223, 5.764], [10.368, -3.96, 5.764], [8.279, -9.435, 5.764], [4.14, -7.854, 7.324], [0.032, -7.854, 7.324], [5.184, -5.117, 7.324], [1.076, -5.117, 7.324], [8.248, -7.854, 7.324], [6.229, -2.38, 7.324], [2.121, -2.38, 7.324], [9.293, -5.117, 7.324], [7.203, -10.591, 7.324], [3.124, -5.898, 7.636], [-0.984, -5.898, 7.636], [4.169, -3.16, 7.636], [0.06, -3.16, 7.636], [7.232, -5.898, 7.636], [2.079, -8.635, 7.636], [1.105, -0.423, 7.636], [8.277, -3.16, 7.636], [6.188, -8.635, 7.636], [2.125, -7.083, 9.235], [-1.984, -7.083, 9.235], [3.169, -4.346, 9.235], [-0.939, -4.346, 9.235], [6.233, -7.083, 9.235], [4.214, -1.608, 9.235], [0.106, -1.608, 9.235], [7.278, -4.346, 9.235], [5.188, -9.82, 9.235], [4.183, -7.87, 9.544], [0.075, -7.869, 9.542], [5.227, -5.132, 9.55], [1.119, -5.132, 9.549], [8.29, -7.87, 9.546], [6.273, -2.395, 9.545], [2.165, -2.395, 9.548], [9.336, -5.131, 9.55], [7.247, -10.606, 9.543], [4.233, -6.319, 11.162], [0.123, -6.319, 11.144], [5.279, -3.586, 11.164], [1.172, -3.584, 11.178], [8.341, -6.319, 11.176], [3.187, -9.058, 11.131], [2.214, -0.845, 11.137], [9.386, -3.583, 11.149], [7.296, -9.057, 11.135], [2.168, -7.1, 11.458], [-1.938, -7.1, 11.458], [3.215, -4.365, 11.475], [-0.895, -4.362, 11.47], [6.276, -7.099, 11.465], [4.258, -1.629, 11.458], [0.15, -1.626, 11.463], [7.321, -4.365, 11.47], [5.232, -9.84, 11.457], [2.244, -5.568, 12.98], [-1.864, -5.559, 12.972], [3.295, -2.824, 12.98], [-0.81, -2.823, 12.989], [6.356, -5.567, 12.993], [1.206, -8.3, 12.961], [0.235, -0.086, 12.964], [7.402, -2.824, 12.97], [5.307, -8.299, 12.965], [4.262, -6.366, 13.352], [0.169, -6.34, 13.34], [5.318, -3.579, 13.357], [1.196, -3.587, 13.354], [8.362, -6.348, 13.357], [3.226, -9.074, 13.326], [2.259, -0.856, 13.333], [9.432, -3.586, 13.342], [7.339, -9.075, 13.329], [11.19, -8.097, 16.065], [9.693, -12.075, 16.105], [13.942, -11.641, 16.13], [18.216, -11.297, 16.129], [12.415, -15.7, 15.989], [16.708, -15.246, 16.028], [9.132, -9.573, 17.94], [7.699, -13.718, 17.653], [11.92, -13.143, 17.84], [16.124, -12.693, 17.914], [13.517, -9.05, 17.762], [14.708, -16.864, 17.621], [8.979, -7.158, 20.244], [7.412, -11.264, 20.244], [11.694, -10.808, 20.244], [15.977, -10.352, 20.244], [10.127, -14.914, 20.244], [14.41, -14.458, 20.244], [11.312, -8.223, 21.857], [9.744, -12.329, 21.857], [14.027, -11.872, 21.857], [18.309, -11.416, 21.857], [12.46, -15.978, 21.857], [16.742, -15.522, 21.857], [9.362, -9.744, 24.255], [7.795, -13.849, 24.255], [12.077, -13.393, 24.255], [16.36, -12.937, 24.255], [13.644, -9.287, 24.255], [14.792, -17.043, 24.255], [8.979, -7.158, 25.868], [7.412, -11.264, 25.868], [11.694, -10.808, 25.868], [15.977, -10.352, 25.868], [10.127, -14.914, 25.868], [14.41, -14.458, 25.868]]}, "work_of_adhesion_is_capped": "The calculated work to part is larger than the metal's own work of cohesion, so the work of adhesion is the latter. The work to part is the interface's, and a margin of under about 0.1 J/m² doesn't settle which would break first.", "run_times": ["search of a film's placings with PET-MAD (126 atoms): 72 s on 16 vCPUs (AMD EPYC).", "r²SCAN+rVV10 relaxation of a slab, 5 runs (36 to 126 atoms): 33 to 293 s each on 16 vCPUs (AMD EPYC, Intel Xeon)."]}